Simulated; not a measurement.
{"formula": "Fe3B", "space_group": "I-4", "property": "surface energy and work function", "of": {"face": "(1 0 0)", "termination": "Fe, with B at 0.12 Å beneath it as cut"}, "method": {"name": "r²SCAN on a slab", "program": "dft", "known_error": "In our r²SCAN tests on four faces of Fe and Ni, work functions were 0.25 to 1.0 eV too low, and Fe's mean surface energy matched measurement; other magnets' are untested."}, "notes": ["The slab was started in the crystal's magnetic order, and no other was tried at the face.", "The surface stress is rough: in our test on one face of a metal, it went from 0.8 to 1.9 N/m with the mesh and the thickness.", "The moments are sizes, for each element's outermost atoms, however deep those lie. Each is within a sphere whose radius is about 0.4 of its atom's shortest bond, so a change in that bond at the face changes the value by that alone.", "The cut breaks 54.5 Fe–Fe (2.32 to 2.83 Å) and 21.8 Fe–B (2.16 to 2.25 Å) bonds per nm², for the two new faces together.", "The slab is bare and stoichiometric. A learned potential (PET-OMat) chose its cut and starting positions, from which r²SCAN relaxed it. A reconstruction may have been missed, and no other thickness was tried.", "The remaining notes are on the crystal's structure and ground state.", "A real form can lie above another if it is made at high pressure or temperature. DFT can also misrank two forms, as r²SCAN puts rutile above anatase, and hcp Co above bcc.", "r²SCAN puts the magnetic metals Cr, Fe and Co too low in energy beside many of their compounds, so one that has been made can seem unstable, most of all where that element is among its competing phases.", "r²SCAN can give a metal moments that are too large, or that the real one lacks, and can choose the wrong order."], "caution": "The crystal's structure or ground state is in some doubt; see the notes after the results.", "structure": {"cell": {"a": 8.605, "c": 4.268}, "sites": [["Fe", "8g", 0.0212, 0.1387, 0.2357], ["Fe", "8g", 0.0861, 0.6039, 1.0018], ["Fe", "8g", 0.1829, 0.715, 0.511], ["B", "8g", 0.0346, 0.2069, 0.7329]], "relaxed_in": "r²SCAN", "starting_structure": "a calculated one from the Materials Project", "slab": {"atoms": 48, "thickness_A": 12.9, "surface_cell": {"a": 4.27, "b": 8.61, "gamma": 90.0}}}, "values": {"surface_energy_J_per_m2": 2.63, "work_function_eV": 4.26, "tensile_surface_stress_averaged_over_directions_N_per_m": 2.1, "outer_atoms_move_out_from_slab_middle_A": {"Fe": -0.24}, "moment_within_spheres_of_topmost_atoms_μB": {"Fe": 2.6}, "their_moment_within_spheres_in_the_crystal_μB": {"Fe": 2.42}}, "ground_state": {"method": "r²SCAN", "program": "dft", "energy_above_hull_meV_per_atom": 38, "magnetic_order": "ferromagnetic"}, "notes_on_the_results": {"notes": ["The remaining notes are on the crystal's structure and ground state.", "Another structure of this formula, one from the Materials Project in space group Pnma, lies 16 meV per atom below the crystal."]}, "run_times": {"this_property": ["The learned potential PET-OMat, first guess at the structure, which DFT may not use (16 atoms): 7 s on 4 vCPUs (Intel Xeon).", "The learned potential PET-OMat, screening and relaxations of candidate slabs, 3 runs (at most 96 atoms): from 78 s (1 face) to 3.4 min (12 faces) on 16 vCPUs, summing to 7.3 min.", "r²SCAN relaxation in a fixed cell (32 atoms, 81 k-points, spin-polarised, cell with vacuum, 5 steps): 2.8 min on 16 vCPUs (Intel Xeon).", "r²SCAN single point, 2 runs (spin-polarised): 1.9 min (32 atoms, 169 k-points, cell with vacuum) and 4.9 min (16 atoms, 1,377 k-points) on 16 vCPUs.", "r²SCAN single point, 2 runs (16 atoms, spin-polarised): 10 s (1,456 k-points) and 12 s (1,859 k-points) on one H100 GPU.", "r²SCAN relaxation in a fixed cell, 3 runs (48 atoms, spin-polarised, cell with vacuum): from 4.4 min (36 k-points, 6 steps) to 6.6 min (36 k-points, 5 steps) on 16 vCPUs, summing to 16 min.", "r²SCAN single point, 3 runs (48 atoms, spin-polarised, cell with vacuum): from 97 s (91 k-points) to 4.5 min (81 k-points) on 16 vCPUs, summing to 9.1 min.", "Together these used 11 vCPU-hours and 23 s of an H100.", "These runs were for 4 cuts of its faces together."]}}